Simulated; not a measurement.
{"formula": "Pd5Pt2Zn4", "space_group": "C2/m", "property": "relaxed structure and formation energy", "method": {"name": "r²SCAN", "program": "our DFT code", "known_error": "On alloys and other crystals with few anions or none in our tests, it missed measured formation enthalpies by 0.05 eV per atom and volumes by 1.5% on average. Its competing phases and elements may have used any of our builds. Put on one zero, their energies agreed within 0.13 meV per atom in nine of ten, but about one magnetic run in fifty ended in another state."}, "notes": ["A learned potential took the relaxation's first steps, and DFT finished it. No distortion of lower symmetry was looked for, except any that an order of spins or orbitals brings, so the crystal may be unstable against one.", "The values with spin–orbit coupling rest on a further run, with no atom moved. All the others leave it out. In our tests on six compounds, our DFT code and VASP differed by 0.01 eV per atom on average in the coupling's effect on the formation energy.", "The hull is built from a list of measured and predicted phases of these elements, in the same method. Most of those were relaxed by a learned potential and then loosely by DFT, which in a few left the potential's cell as it was.", "In our tests the cohesive energies of 22 transition metals missed by 0.4 eV per atom on average, and a compound carries its elements' errors in proportion.", "The states at the Fermi level are averaged over about 0.1 eV.", "A label such as Pd1 counts that element's sites, in the structure's order.", "The formation energy is relative to fcc Pd (ferromagnetic in r²SCAN, unlike the real metal; the moments lower that metal by about 10 meV per Pd atom), fcc Pt and hcp Zn.", "Our list of phases has no other structure of this formula, so none was compared."], "values": {"formation_energy_eV_per_atom": -0.443, "energy_above_hull_meV_per_atom": 62, "cohesive_energy_eV_per_atom": 3.87, "band_gap_eV": 0.0, "states_at_fermi_level_per_eV_per_atom": 0.35, "unenhanced_sommerfeld_coefficient_mJ_per_K2_per_mol_of_atoms": 0.82, "density_g_per_cm3": 12.42, "volume_Å3_per_atom": 14.39, "magnetic_order": "none", "formation_energy_with_spin_orbit_eV_per_atom": -0.432, "band_gap_with_spin_orbit_eV": 0.0, "states_at_fermi_level_with_spin_orbit_per_eV_per_atom": 0.35, "dimensions_of_bonding": 3, "is_polar": false, "nearest_neighbours_Å": {"Pd–Zn": 2.59, "Pt–Zn": 2.6}, "neighbours": {"Pd1": "6 Zn (4 at 2.63 and 2 at 2.81 Å) and 6 Pd (4 at 2.81 and 2 at 2.83 Å) [cuboctahedron]", "Pd2": "6 Zn (3 at 2.61, 1 at 2.64 and 2 at 2.87 Å), 1 Pt at 2.69 Å and 5 Pd (2 at 2.80, 2 at 2.81 and 1 at 2.83 Å) [cuboctahedron]", "Pd3": "4 Zn (2 at 2.59, 1 at 2.65 and 1 at 2.73 Å), 5 Pt (2 at 2.80, 2 at 2.81 and 1 at 2.82 Å) and 3 Pd (1 at 2.82 and 2 at 2.86 Å) [cuboctahedron]", "Pt": "5 Zn (2 at 2.60, 1 at 2.62 and 2 at 2.85 Å), 6 Pd at 2.69 to 2.82 Å and 1 Pt at 2.76 Å [cuboctahedron]", "Zn1": "6 Pd at 2.59 to 2.81 Å, 3 Zn (1 at 2.62 and 2 at 3.00 Å) and 3 Pt (1 at 2.62 and 2 at 2.85 Å) [cuboctahedron]", "Zn2": "2 Pt at 2.60 Å, 7 Pd at 2.61 to 2.87 Å and 3 Zn (1 at 2.62 and 2 at 3.00 Å)"}, "lowest_mixture_of_other_formulas": [{"formula": "Pd2Zn", "space_group": "Pnma", "share_of_atoms": 0.636, "formation_energy_eV_per_atom": -0.48, "structure_is_from": "the Materials Project"}, {"formula": "PdPt6Zn5", "space_group": "Immm", "share_of_atoms": 0.364, "formation_energy_eV_per_atom": -0.547, "structure_is_from": "Alexandria"}], "energy_above_that_mixture_meV_per_atom": 62}, "structure": {"cell": {"a": 8.942, "b": 3.982, "c": 9.031, "beta": 100.1}, "sites": [["Pd", "2a", 0, 0, 0], ["Pd", "4i", 0.2835, 0, 0.9018], ["Pd", "4i", 0.361, 0, 0.554], ["Pt", "4i", 0.0765, 0, 0.6468], ["Zn", "4i", 0.1943, 0, 0.2803], ["Zn", "4i", 0.4484, 0, 0.1741]], "relaxed_in": "r²SCAN", "before_relaxation": {"source": "a calculated one from the Alexandria database", "space_group": "C2/m", "cell": {"a": 9.016, "b": 4.021, "c": 9.168, "beta": 100.43}, "sites": [["Pd", "2a", 0, 0, 0], ["Pd", "4i", 0.2827, 0, 0.9021], ["Pd", "4i", 0.362, 0, 0.5539], ["Pt", "4i", 0.078, 0, 0.6454], ["Zn", "4i", 0.1934, 0, 0.2803], ["Zn", "4i", 0.4483, 0, 0.1747]]}}, "notes_on_the_results": {"notes": ["No lower state came from starting with parallel spins."]}, "run_times": {"relaxation_and_ground_state": ["The learned potential PET-MAD, first guess at the structure, which DFT may not use (11 atoms): 18 s on 4 vCPUs (AMD EPYC).", "Our DFT code, r²SCAN single point, 2 runs (11 atoms): 18 s (225 k-points, light settings) and 20 s (72 k-points, spin-polarised) on 4 vCPUs (Intel Xeon).", "Our DFT code, r²SCAN single point, 3 runs (11 atoms): from 7 s (225 k-points, spin-polarised, light settings) to 22 s (588 k-points) on 16 vCPUs, summing to 43 s.", "Our DFT code, r²SCAN relaxation (11 atoms, 288 k-points, 7 steps): 22 s on 16 vCPUs (Intel Xeon).", "Our DFT code, r²SCAN single point with band energies (11 atoms, 300 k-points, bands at 368 k-points): 38 s on 16 vCPUs (Intel Xeon).", "Our DFT code, r²SCAN single point with density of states (11 atoms, 144 k-points, 1,152-point k-mesh for the density of states): 7 s on 16 vCPUs (AMD EPYC).", "Our DFT code, r²SCAN+SOC single point with density of states (11 atoms, 144 k-points, 1,152-point k-mesh for the density of states): 69 s on 16 vCPUs (Intel Xeon).", "Together these used 51 vCPU-minutes."]}}